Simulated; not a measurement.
{"material": "amorphous Ba₀.₆Al₀.₄O₁.₂ on 4H-SiC", "family": "amorphous insulators on GaN and silicon carbide", "design": {"channel": "4H-SiC", "host": "Ba", "guest": "Al", "share": 0.4, "nitrogen": 0}, "what": "one cell of amorphous Ba₀.₆Al₀.₄O₁.₂", "formula": "Al18Ba27O54", "method": "Quenched from the melt with the learned potential PET-MAD, which also gave the vibrations, and relaxed with its cell in r²SCAN (our DFT code). The gap with vibrations is from one snapshot, so its difference from the gap at rest is noisy. A gap is at Γ. It passes over one filled level for every 20 anions, and up to as many empty ones that are spread over fewer than ten atoms. Our DFT code is version 0.2.0, and VASP is version 6.6.1, in our patched build r10. PET-MAD gives forces in two ways, as the gradient of its energy and by a quicker direct prediction, which needn't agree with it. This cell was quenched with the gradient, and the glasses in the method's own check against measurements with the direct forces. The optical permittivity is from r²SCAN in VASP.", "check_against_measurements": {"summary": "Barriers for holes were compared with 18 photoemission values from three groups, mostly of simple oxides on GaN. A change of insulator within one group's values was 0.63 eV off, against 1.03 eV for predicting no change, but among the metal oxides alone it was hardly better than predicting no change. Barriers for electrons failed the same check (1.6 eV off, no better than no change), and oxynitrides, the interface's own dipole and the other properties are unchecked.", "properties": {"barrier for holes": {"bar": "missed, with an error in a change of 0.63 eV, where 0.5 was allowed and predicting no change gives 1.03", "least_change_taken_as_resolved": "0.65 eV"}}, "failed": {"barrier for electrons": "an error in a change of 1.63 eV, against a bar of 0.50 and 1.60 for predicting no change"}}, "known_limit": "Against 12 measured cases on GaN and SiC, ten of this method's conduction edges were within about 0.8 eV, as often high as low. MgO's was about 3 eV too low, and that of an oxide of Al and Ti 1.5 eV too high. So a change in the barrier for electrons between insulators was no better than predicting none.", "caveats": ["By our own rule, a cell is partly crystallised if its cations' strongest Bragg peak is over half a perfect crystal's. Glassy ones have 0.15 to 0.4 of it, and some lie between.", "The hybrid's gaps of these glasses can miss those of real films by about 2 eV either way. Silica's is 9.9 eV against a measured 8.9 (Afanas'ev and Stesmans, 2000), and MgO's barriers on GaN are 2.3 eV for holes and 0.1 for electrons, against a measured 1.2 and 2.8 (Supardan and colleagues, 2019)."], "quench_ps": 13.8, "partly_crystallised": false, "density_g_cm3": 4.616, "optical_permittivity_zz": 3.152, "gap_ev": {"r2scan": 3.327, "hse06": 4.21, "dielectric_dependent_pbe0": 5.503, "dielectric_dependent_pbe0_with_vibrations": 5.241}, "cations": {"Al": {"anions_around": 4.0, "median_bond_angstrom": 1.764}, "Ba": {"anions_around": 5.815, "median_bond_angstrom": 2.732}}, "largest_force_left_ev_angstrom": 0.046, "structure_from_learned_potential": {"lattice_angstrom": [[12.291, 0.0, 0.0], [0.0, 12.291, 0.0], [0.0, 0.0, 12.291]], "sites_fractional": [["Al", 0.6458, 0.444, 0.4326], ["Al", 0.6153, 0.3091, 0.1837], ["Al", 0.8932, 0.792, 0.7352], ["Ba", 0.2197, 0.7404, 0.1269], ["Ba", 0.4374, 0.2493, 0.9227], ["O", 0.1755, 0.0956, 0.4821], ["O", 0.1603, 0.0255, 0.1408], ["Al", 0.08, 0.1354, 0.1929], ["O", 0.5198, 0.2002, 0.2059], ["O", 0.759, 0.8336, 0.7136], ["O", 0.1157, 0.4155, 0.6071], ["O", 0.9852, 0.9061, 0.723], ["O", 0.3074, 0.9301, 0.9952], ["Al", 0.368, 0.2069, 0.6555], ["O", 0.9445, 0.7321, 0.6107], ["O", 0.3142, 0.4565, 0.3962], ["O", 0.7396, 0.3764, 0.5156], ["O", 0.7818, 0.9532, 0.1992], ["Ba", 0.8627, 0.2812, 0.35], ["O", 0.5005, 0.8038, 0.5066], ["Ba", 0.4242, 0.6668, 0.7292], ["O", 0.1746, 0.8063, 0.6294], ["Al", 0.9707, 0.6975, 0.985], ["O", 0.6322, 0.3628, 0.3152], ["Ba", 0.8242, 0.0176, 0.598], ["O", 0.152, 0.2572, 0.217], ["Ba", 0.3752, 0.0439, 0.1952], ["Ba", 0.1743, 0.817, 0.8457], ["O", 0.0167, 0.822, 0.04], ["O", 0.2524, 0.4862, 0.0563], ["Ba", 0.2967, 0.9358, 0.514], ["O", 0.5204, 0.4456, 0.5039], ["O", 0.1871, 0.4499, 0.8334], ["Ba", 0.762, 0.4642, 0.968], ["O", 0.7849, 0.3517, 0.7999], ["Ba", 0.6764, 0.748, 0.896], ["Ba", 0.0445, 0.4927, 0.1664], ["Ba", 0.0996, 0.2807, 0.938], ["O", 0.6767, 0.9603, 0.4334], ["O", 0.9046, 0.7314, 0.8611], ["Ba", 0.9212, 0.3529, 0.6322], ["O", 0.0143, 0.0869, 0.3108], ["O", 0.2813, 0.1712, 0.0196], ["Ba", 0.3277, 0.3541, 0.1926], ["Al", 0.8154, 0.212, 0.8205], ["Al", 0.0419, 0.0677, 0.448], ["Ba", 0.5417, 0.1885, 0.4238], ["O", 0.5954, 0.8286, 0.2913], ["Al", 0.2177, 0.0434, 0.0071], ["O", 0.0176, 0.9317, 0.4919], ["O", 0.0963, 0.6289, 0.9661], ["Al", 0.5449, 0.9, 0.4124], ["O", 0.3565, 0.065, 0.6543], ["O", 0.9572, 0.199, 0.7908], ["O", 0.7981, 0.1718, 0.9585], ["O", 0.7367, 0.1278, 0.7369], ["O", 0.3074, 0.6469, 0.8936], ["Ba", 0.61, 0.396, 0.6988], ["Ba", 0.9877, 0.8727, 0.2501], ["Ba", 0.4547, 0.6327, 0.3826], ["O", 0.7499, 0.2566, 0.1578], ["O", 0.1294, 0.0362, 0.8979], ["O", 0.4906, 0.233, 0.7239], ["O", 0.4527, 0.0018, 0.3807], ["O", 0.2573, 0.2677, 0.7261], ["Al", 0.3817, 0.4144, 0.5159], ["Ba", 0.7703, 0.6325, 0.2298], ["Al", 0.5361, 0.7833, 0.1645], ["Ba", 0.553, 0.021, 0.7355], ["O", 0.51, 0.9008, 0.0888], ["O", 0.5634, 0.389, 0.0776], ["O", 0.991, 0.4338, 0.3655], ["Ba", 0.1209, 0.1035, 0.6986], ["O", 0.3728, 0.27, 0.5235], ["O", 0.8179, 0.7894, 0.3552], ["O", 0.8854, 0.6136, 0.0614], ["O", 0.9719, 0.1512, 0.0988], ["O", 0.4862, 0.8405, 0.8525], ["Al", 0.7308, 0.8927, 0.3131], ["Al", 0.2223, 0.4082, 0.7013], ["Al", 0.2098, 0.549, 0.9314], ["Ba", 0.4673, 0.5696, 0.0202], ["O", 0.3383, 0.4741, 0.6403], ["O", 0.5022, 0.057, 0.9332], ["O", 0.9588, 0.1642, 0.5176], ["O", 0.1023, 0.6817, 0.2775], ["O", 0.5816, 0.5763, 0.8326], ["O", 0.6609, 0.5805, 0.3992], ["Al", 0.8633, 0.2387, 0.0684], ["Al", 0.0412, 0.8416, 0.6008], ["O", 0.6245, 0.6946, 0.0968], ["Al", 0.4475, 0.9262, 0.9596], ["Ba", 0.1595, 0.2962, 0.4327], ["Ba", 0.0892, 0.5898, 0.4623], ["Ba", 0.9389, 0.9935, 0.9455], ["Ba", 0.6581, 0.0657, 0.0862], ["Ba", 0.7345, 0.7233, 0.5301], ["O", 0.9251, 0.363, 0.0436], ["O", 0.4181, 0.7089, 0.1939]]}, "structure_after_r2scan": {"lattice_angstrom": [[12.37, 0.156, -0.222], [0.156, 11.938, -0.077], [-0.222, -0.077, 12.328]], "sites_fractional": [["Al", 0.6403, 0.4403, 0.4339], ["Al", 0.6144, 0.3078, 0.1796], ["Al", 0.889, 0.7949, 0.7443], ["Ba", 0.2166, 0.7605, 0.1276], ["Ba", 0.4312, 0.2523, 0.9072], ["O", 0.1675, 0.0914, 0.4942], ["O", 0.1754, 0.0253, 0.1439], ["Al", 0.0833, 0.1317, 0.1926], ["O", 0.5376, 0.1883, 0.2134], ["O", 0.7575, 0.8515, 0.727], ["O", 0.1162, 0.4131, 0.5975], ["O", 0.9881, 0.9038, 0.7311], ["O", 0.3195, 0.9317, 0.9947], ["Al", 0.3615, 0.1967, 0.646], ["O", 0.933, 0.7303, 0.6196], ["O", 0.3004, 0.4657, 0.4018], ["O", 0.7326, 0.3579, 0.5107], ["O", 0.7746, 0.9778, 0.2297], ["Ba", 0.858, 0.2778, 0.3436], ["O", 0.4941, 0.7968, 0.506], ["Ba", 0.4305, 0.6602, 0.7242], ["O", 0.1656, 0.7938, 0.623], ["Al", 0.9732, 0.7025, 0.9917], ["O", 0.6354, 0.3781, 0.3039], ["Ba", 0.8248, 0.0354, 0.6067], ["O", 0.1435, 0.2632, 0.2112], ["Ba", 0.4012, 0.0271, 0.1948], ["Ba", 0.185, 0.817, 0.8391], ["O", 0.0162, 0.8319, 0.045], ["O", 0.2562, 0.4723, 0.0431], ["Ba", 0.2897, 0.9247, 0.5098], ["O", 0.5134, 0.4282, 0.4955], ["O", 0.1757, 0.4525, 0.8237], ["Ba", 0.7674, 0.4799, 0.9717], ["O", 0.7983, 0.3713, 0.8023], ["Ba", 0.6744, 0.7558, 0.9079], ["Ba", 0.0548, 0.4952, 0.171], ["Ba", 0.1008, 0.2873, 0.9399], ["O", 0.6701, 0.9526, 0.4521], ["O", 0.8975, 0.7299, 0.8691], ["Ba", 0.9214, 0.3641, 0.629], ["O", 0.0252, 0.0833, 0.3112], ["O", 0.2952, 0.1765, 0.0312], ["Ba", 0.3298, 0.3375, 0.181], ["Al", 0.8177, 0.2252, 0.8172], ["Al", 0.0363, 0.065, 0.4508], ["Ba", 0.5476, 0.1909, 0.4316], ["O", 0.5867, 0.8415, 0.2912], ["Al", 0.2291, 0.0486, 0.0129], ["O", 0.0035, 0.9302, 0.4975], ["O", 0.1004, 0.635, 0.9689], ["Al", 0.5381, 0.8988, 0.4199], ["O", 0.3488, 0.0514, 0.6571], ["O", 0.953, 0.1943, 0.7819], ["O", 0.803, 0.1771, 0.9511], ["O", 0.7246, 0.1604, 0.7276], ["O", 0.3065, 0.6426, 0.8863], ["Ba", 0.6177, 0.3768, 0.696], ["Ba", 0.972, 0.8687, 0.252], ["Ba", 0.448, 0.6273, 0.3737], ["O", 0.7514, 0.2686, 0.1465], ["O", 0.1377, 0.0483, 0.9037], ["O", 0.4883, 0.2224, 0.7063], ["O", 0.4462, 0.0071, 0.3934], ["O", 0.2606, 0.2645, 0.7254], ["Al", 0.3743, 0.4103, 0.5145], ["Ba", 0.7807, 0.5999, 0.2526], ["Al", 0.5457, 0.7768, 0.1634], ["Ba", 0.5551, 0.0141, 0.7263], ["O", 0.5336, 0.8875, 0.0702], ["O", 0.5433, 0.3738, 0.0721], ["O", 0.9718, 0.4496, 0.3561], ["Ba", 0.1228, 0.1025, 0.6998], ["O", 0.3596, 0.2621, 0.5155], ["O", 0.8082, 0.7809, 0.3552], ["O", 0.896, 0.6244, 0.0778], ["O", 0.9693, 0.1438, 0.1016], ["O", 0.4831, 0.8363, 0.8416], ["Al", 0.7229, 0.895, 0.3249], ["Al", 0.2206, 0.4072, 0.6968], ["Al", 0.2091, 0.5482, 0.9266], ["Ba", 0.4665, 0.5672, 0.0172], ["O", 0.3371, 0.4702, 0.6411], ["O", 0.5088, 0.0568, 0.9253], ["O", 0.9535, 0.17, 0.5112], ["O", 0.1161, 0.6933, 0.2819], ["O", 0.5871, 0.5755, 0.8385], ["O", 0.6538, 0.5826, 0.4175], ["Al", 0.8669, 0.2424, 0.0653], ["Al", 0.0313, 0.8365, 0.6047], ["O", 0.6332, 0.6746, 0.1108], ["Al", 0.4545, 0.9253, 0.9507], ["Ba", 0.1533, 0.2921, 0.4242], ["Ba", 0.1043, 0.5937, 0.4643], ["Ba", 0.9474, 0.9988, 0.9355], ["Ba", 0.6698, 0.0664, 0.0779], ["Ba", 0.7281, 0.7321, 0.5382], ["O", 0.9316, 0.3661, 0.0423], ["O", 0.4202, 0.7186, 0.187]]}, "run_times": ["r²SCAN and HSE06 on the channel's crystal in our DFT code (8 atoms): 8 s on 16 vCPUs (Intel Xeon).", "melt and quench of the insulator on the channel with PET-MAD, 10 runs (279 atoms): 486 to 1,387 s each on 16 vCPUs (AMD EPYC, Intel Xeon).", "r²SCAN relaxation of the stack in our DFT code, 10 runs (375 atoms): 350 to 1,085 s each on 16 vCPUs (Intel Xeon).", "melt, quench and vibrations of the glass with PET-MAD, on its energy's gradient, 6 runs (99 atoms): 3,302 to 3,413 s each on 4 vCPUs (AMD EPYC).", "r²SCAN relaxation of the glass in our DFT code, 6 runs (99 atoms): 122 to 548 s each on 16 vCPUs (AMD EPYC).", "levels of the glass in our DFT code, once with HSE06 and twice with dielectric-dependent PBE0, 6 runs (99 atoms): 200 to 406 s each on 16 vCPUs (AMD EPYC)."]}